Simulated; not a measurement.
{"formula": "SrCuSn2", "space_group": "Cmcm", "property": "surface energy and work function", "of": {"face": "(0 0 1)", "termination": "SrCuSn2, with SrCuSn2 at 2.27 Å beneath it as cut"}, "method": {"name": "r²SCAN on a slab", "program": "dft", "known_error": "In our r²SCAN tests, work functions were 0.2 eV too low on average and up to 0.7 (37 faces of 16 crystals), and five elements' mean surface energies within 21% of measurement; compounds' are untested."}, "notes": ["The surface stress is rough: in our test on one face of a metal, it went from 0.8 to 1.9 N/m with the mesh and the thickness.", "The cut breaks 13.4 Sr–Sn (3.48 to 3.57 Å), 8.9 Sr–Cu (3.49 Å), 6.7 Sn–Sn (2.83 to 3.24 Å) and 4.5 Cu–Sn (2.69 Å) bonds per nm², for the two new faces together.", "The slab is bare and stoichiometric. A learned potential (PET-OMat) chose its cut and starting positions, from which r²SCAN relaxed it. A reconstruction may have been missed, and no other thickness was tried.", "The values leave out spin–orbit coupling."], "values": {"surface_energy_J_per_m2": 0.72, "work_function_eV": 3.94, "tensile_surface_stress_averaged_over_directions_N_per_m": 1.9, "outer_atoms_move_out_from_slab_middle_A": {"Sr": 0.02, "Cu": -0.21, "Sn": {"least": 0.03, "greatest": 0.27}}}, "structure": {"cell": {"a": 4.616, "b": 19.429, "c": 4.543}, "sites": [["Sr", "4c", 0, 0.1084, 0.25], ["Cu", "4c", 0, 0.3244, 0.25], ["Sn", "4c", 0, 0.4566, 0.25], ["Sn", "4c", 0, 0.7496, 0.25]], "relaxed_in": "r²SCAN", "starting_structure": "a measured one from the Crystallography Open Database", "slab": {"atoms": 24, "thickness_A": 13.6, "surface_cell": {"a": 4.62, "b": 9.98, "gamma": 76.6}}}, "ground_state": {"method": "r²SCAN", "program": "dft", "energy_above_hull_meV_per_atom": 0, "magnetic_order": "none"}, "run_times": {"this_property": ["The learned potential PET-OMat, first guess at the structure, which DFT may not use (8 atoms): 12 s on 4 vCPUs (AMD EPYC).", "The learned potential PET-OMat, screening and relaxations of candidate slabs, 4 runs (at most 112 atoms): from 28 s (1 face) to 5.2 min (14 faces) on 16 vCPUs (AMD EPYC), summing to 7.0 min.", "r²SCAN relaxation in a fixed cell, 3 runs (cell with vacuum, 5 steps): from 46 s to 80 s (both of those: 24 atoms, 32 k-points) on 16 vCPUs (AMD EPYC), summing to 3.1 min.", "r²SCAN single point, 6 runs: from 19 s (8 atoms, 1,044 k-points) to 52 s (24 atoms, 72 k-points, cell with vacuum) on 16 vCPUs (AMD EPYC), summing to 3.4 min.", "Together these used 3.6 vCPU-hours.", "These runs were for 3 cuts of its faces together."]}}